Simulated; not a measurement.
{"formula": "Cd2P3I", "space_group": "C2/c", "property": "spin–orbit splittings at the band edges", "method": {"name": "r²SCAN with spin–orbit coupling", "program": "dft", "known_error": "In our tests on 11 semiconductors with no atom heavier than tellurium, r²SCAN's split-off energies were typically 5% under the measured ones (in Carrier and Wei, arXiv:cond-mat/0403409), while its gaps are usually too narrow, and its spin splittings have had only one test against measurement (Sakano et al., arXiv:1205.3005)."}, "notes": ["The bands, and so the gap, were made self-consistent with spin–orbit coupling, with no atom moved.", "The crystal has an inversion, which with time reversal keeps every level twofold, so no band's spins are split.", "Coordinates of k are in the reciprocal axes of the conventional cell.", "The remaining notes are on the crystal's structure and ground state.", "A measured crystal that otherwise matches it is reported with a distortion to a lower symmetry, which the calculated one lacks.", "The gap in r²SCAN is typically 20 to 30% too narrow, by our tests."], "structure": {"cell": {"a": 8.319, "b": 9.355, "c": 7.582, "beta": 99.58}, "sites": [["Cd", "8f", 0.2485, 0.1424, 0.2205], ["P", "4e", 0, 0.305, 0.25], ["P", "8f", 0.1106, 0.4545, 0.4612], ["I", "4e", 0, 0.8788, 0.25]], "relaxed_in": "r²SCAN", "starting_structure": "a calculated one from the Materials Project"}, "values": {"r²SCAN_gap_without_the_coupling_eV": 1.41, "r²SCAN_gap_with_the_coupling_eV": 1.41, "valence_top_at": "near k = (0.74, 0, −0.22)", "conduction_bottom_at": "near k = (0, 0.5, 0)", "valence_spin_splitting_meV": 0, "valence_spin_splitting_coefficient_α_eV_Å": 0, "conduction_spin_splitting_meV": 0, "conduction_spin_splitting_coefficient_α_eV_Å": 0}, "measured": ["Measured: band gap 1.74 eV (powder)."], "ground_state": {"method": "r²SCAN", "program": "dft", "energy_above_hull_meV_per_atom": 4, "magnetic_order": "none"}, "notes_on_the_results": {"notes": ["Without the coupling, neither edge is a threefold level that lies clear of the other bands, so no split-off energy is given."]}, "run_times": {"this_property": ["r²SCAN+SOC single point with band energies (12 atoms, 32 k-points, with a search for the band edges over many further k-points): 17 s on 16 vCPUs (AMD EPYC)."]}}